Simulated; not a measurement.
{"formula": "Li3(N2H4)(BH4)3", "space_group": "P2_1", "property": "piezoelectric response", "method": {"name": "r²SCAN, from the Berry phases and stresses of strained cells, the Born charges and the vibrations at Γ, at 0 K", "program": "dft", "known_error": "In our tests of r²SCAN on three crystals like wurtzite, d₃₃ was 2 to 20% from the measured one, and a soft crystal's coefficients, or those whose electrons' and atoms' parts largely cancel, can be much further off."}, "notes": ["The remaining notes are on the crystal's structure and ground state.", "The gap in r²SCAN is typically 20 to 30% too narrow, by our tests."], "caution": "The crystal's structure or ground state is in some doubt; see the notes after the results.", "structure": {"cell": {"a": 7.466, "b": 6.889, "c": 7.644, "beta": 92.42}, "sites": [["Li", "2a", 0.0859, 0, 0.3126], ["Li", "2a", 0.2965, 0.4988, 0.2072], ["Li", "2a", 0.3015, 0.2614, 0.7359], ["B", "2a", 0.1191, 0.3188, 0.4322], ["B", "2a", 0.1425, 0.471, 0.9206], ["B", "2a", 0.3855, 0.8592, 0.2595], ["N", "2a", 0.3001, 0.9724, 0.8049], ["N", "2a", 0.4538, 0.8698, 0.7402], ["H", "2a", 0.0085, 0.9045, 0.0859], ["H", "2a", 0.0299, 0.829, 0.5098], ["H", "2a", 0.1004, 0.2897, 0.2745], ["H", "2a", 0.148, 0.6114, 0.0161], ["H", "2a", 0.1881, 0.5246, 0.7761], ["H", "2a", 0.1863, 0.8953, 0.7751], ["H", "2a", 0.2044, 0.4662, 0.4595], ["H", "2a", 0.1994, 0.1799, 0.4984], ["H", "2a", 0.2434, 0.343, 0.9755], ["H", "2a", 0.2704, 0.7711, 0.3363], ["H", "2a", 0.3241, 1.0073, 0.1942], ["H", "2a", 0.3149, 0.9682, 0.9379], ["H", "2a", 0.4424, 0.7576, 0.1434], ["H", "2a", 0.4392, 0.8718, 0.6072], ["H", "2a", 0.4469, 0.7268, 0.7739], ["H", "2a", 0.5052, 0.9047, 0.365]], "relaxed_in": "r²SCAN", "starting_structure": "a measured one from the Crystallography Open Database"}, "values": {"largest_longitudinal_e_C_per_m2": null, "largest_longitudinal_d_pC_per_N": null, "largest_shear_d_pC_per_N": null, "size_of_hydrostatic_d_pC_per_N": null, "largest_longitudinal_g_mV_m_per_N": null, "largest_thickness_coupling_k2_percent": null, "largest_shear_thickness_coupling_k2_percent": null, "largest_clamped_film_e31f_C_per_m2": null, "largest_harvesting_figure_GPa": null, "e_C_per_m2": null, "d_pC_per_N": null}, "ground_state": {"method": "r²SCAN", "program": "dft", "energy_above_hull_meV_per_atom": 94, "magnetic_order": "none"}, "notes_on_the_results": {"notes": ["No reliable coefficients were found. A vibration at Γ is imaginary, at 66i cm⁻¹, so in r²SCAN the crystal would distort, unless zero-point motion or heat holds it. The response to a strain is given only at a minimum. That vibration's kinetic energy is 81% H. Moving the atoms along the vibration at 66i cm⁻¹ would lower the space group to P1.", "The remaining notes are on the crystal's structure and ground state.", "Its volume ends 6% smaller than in the measured structure from which it began, which is beyond the usual error."]}, "run_times": {"this_property": ["r²SCAN DFPT Γ-point phonons, permittivity and Born charges with their ground state (48 atoms, 24 k-points, further k-points of its own for the field's response): 4.2 min on 16 vCPUs (Intel Xeon)."]}}